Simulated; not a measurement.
{"formula": "Cs3AcU2Se6", "space_group": "C2/m", "property": "band gap", "method": {"name": "HSE06, without phonons or spin–orbit coupling", "program": "dft", "known_error": "We have no test on such magnets, and in our tests on four magnetic dioxides of actinides HSE06 missed the measured gap by 0.3 eV on average."}, "notes": ["The least direct gap is taken within one spin.", "HSE06's band edges were sought on its k-mesh, at points where the ground state's bands lie at or near their edges, and where its own levels pointed to a narrower gap. So a place that symmetry doesn't fix is usually taken from those bands, and is only rough.", "HSE06 with spin–orbit coupling isn't set up here for magnets.", "Spin–orbit coupling, which is left out, splits a partly filled f shell, and may change this gap markedly.", "Coordinates of k are in the reciprocal axes of the conventional cell.", "The remaining notes are on the crystal's structure and ground state.", "A partly filled 5f shell has several states in r²SCAN, and a calculation can end in one that is up to 0.1 eV per atom above the lowest, with another gap and another ranking of the magnetic orders.", "The ground state's moments on uranium are the spins alone, without the orbital moments that spin–orbit coupling brings. The real moments on uranium, and their order, may be quite different, or they may vanish.", "r²SCAN puts the filled 5f levels of uranium too high and the empty ones too low, so the real gap may be much wider than r²SCAN's.", "r²SCAN+rVV10 can choose the wrong magnetic order, or give one to a crystal that really has none."], "structure": {"cell": {"a": 7.678, "b": 13.322, "c": 8.723, "beta": 107.15}, "sites": [["Cs", "2a", 0, 0, 0], ["Cs", "4g", 0, 0.3362, 0], ["Ac", "2d", 0, 0.5, 0.5], ["U", "4h", 0, 0.1668, 0.5], ["Se", "4i", 0.2179, 0, 0.6923], ["Se", "8j", 0.2378, 0.327, 0.694]], "relaxed_in": "r²SCAN+rVV10", "starting_structure": "a calculated one from the Alexandria database"}, "values": {"band_gap_eV": 1.08, "gap_type": "indirect, but nearly direct", "valence_top_at": "near k = (0.33, 1, −0.33)", "conduction_bottom_at": "zone-boundary point k = (0, 1, 0)", "least_direct_gap_eV": 1.09, "least_direct_gap_at": "zone-boundary point k = (0.5, 0.5, −0.5)", "band_gap_with_spin_orbit_eV": null}, "ground_state": {"method": "r²SCAN+rVV10", "program": "dft", "energy_above_hull_meV_per_atom": 7, "band_gap_eV": 0.2, "magnetic_order": "ferromagnetic"}, "notes_on_the_results": {"notes": ["Both edges belong to the majority spin."]}, "run_times": {"this_property": ["HSE06 single point with band energies, with its SCF unconverged, 2 runs (12 atoms, 18 k-points, bands at 6 k-points, spin-polarised): 2.3 to 2.4 min each on 32 vCPUs (Intel Xeon).", "PBEsol+U single point, 2 runs (12 atoms, 8 k-points, spin-polarised): 33 s to 3.6 min each on 4 vCPUs (Intel Xeon).", "PBEsol+U search for the lowest filling of the orbitals (12 atoms, 8 k-points, spin-polarised, light settings): 4.1 min on 4 vCPUs (Intel Xeon).", "HSE06 single point with band energies (12 atoms, 18 k-points, bands at 6 k-points, spin-polarised): 8.0 min on 32 vCPUs (Intel Xeon).", "Together these used 7.3 vCPU-hours."]}}